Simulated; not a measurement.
{"series": "The residual resistivity of W (bcc) with Ti on sites of W", "what_changes": "their number", "about": "These values are gathered from the members' own records, and the series may have further members that aren't given here. A pair of members is compared in the methods that have both. The methods disagree on it if two put it in opposite orders, each by more than any stated margin, and it's otherwise too close to tell if one is within that margin. Signs are counted likewise. A percentage is null where the mean size is within the margin. Agreement between methods doesn't show that they're right.", "quantities": [{"quantity": "the residual resistivity, in µΩ·cm", "methods_and_checks": ["The Kubo–Greenwood formula on plane-wave DFT in VASP, with our own extrapolation from an added scattering rate η to none, in three random supercells of about 200 sites, with their atoms at rest after relaxations by a learned potential and then PBEsol. The cells' scatter leaves a value unsure by several per cent or more, in all the methods alike, so close members' order is unsure. We didn't calculate whether a crystal would hold so much disorder. We compared about 680 of our results with about 3 defects for each 100 sites, in PBEsol, with the dilute limit by another method and program, which they needn't match exactly. In hosts with ample carriers, about 530 defects with no spin gave a median of 0.99 times that limit, with four fifths between 0.78 and 1.22 times, and all between 0.3 and 2.5. Another 70 weak scatterers, whose limit is under 5 µΩ·cm, gave 0.8 to 2.3 times, and 34 that were run with spin 0.2 to 1.9. In semimetals and other hosts with few carriers, 46 gave 0.1 to 3.3 times. That leaves out the cases that we call unresolved and ten whose guests lay in another place, and no larger amount was compared. The functionals share these errors, so their spread is no bound on them. This method narrowly passed its lab check on crystals. r²SCAN (or PBEsol, for three with moments) was off by a factor of 1.32 on average, where our limit for passing is 1.35, against the measured residual resistivities of 21 crystals with 2 to 26% of vacancies or solutes. It gave 0.6 to 1.3 times the measured value, but 3.5 times for one nitride whose perfect crystal is unstable. It put in the right order all ten pairs that differ only in amount, and whose measured values differ by over 20%. None had interstitials or exchanged atoms, and none was of NiAl, TiN, Ru, Mo, Rh or Ir."], "members": [{"member": "3.0 for each 100 of all its sites", "note": "In r²SCAN, PBEsol and LDA a higher range of η moves the value by over 20%. Spin–orbit coupling, which these values lack, raised the resistivity of a lone defect of their sort by 56% in our other runs.", "r²SCAN": 3.2, "PBEsol": 2.8, "LDA": 2.8}, {"member": "6.0 for each 100 of all its sites", "note": "In r²SCAN, PBEsol and LDA a higher range of η moves the value by over 20%. Spin–orbit coupling, which these values lack, raised the resistivity of a lone defect of their sort by 56% in our other runs.", "r²SCAN": 7.2, "PBEsol": 6.3, "LDA": 6.0}, {"member": "12.0 for each 100 of all its sites", "note": "In r²SCAN, PBEsol and LDA a higher range of η moves the value by over 20%. Spin–orbit coupling, which these values lack, raised the resistivity of a lone defect of their sort by 56% in our other runs.", "r²SCAN": 14.3, "PBEsol": 12.5, "LDA": 10.9}], "agreement": {"margin": 2.0, "all methods": {"on_each_member's_sign": {"agree": 3, "disagree": 0}, "on_each_pair's_order": {"agree": 3, "disagree": 0}}, "PBEsol against r²SCAN": {"on_each_member's_sign": {"agree": 3, "disagree": 0}, "on_each_pair's_order": {"agree": 3, "disagree": 0}, "mean_difference": -1.03, "mean_absolute_difference_as_percent_of_the_mean_size": 12.6, "mean_absolute_difference_in_changes_between_members_as_percent_of_their_mean_size": 12.6}, "LDA against r²SCAN": {"on_each_member's_sign": {"agree": 3, "disagree": 0}, "on_each_pair's_order": {"agree": 3, "disagree": 0}, "mean_difference": -1.67, "mean_absolute_difference_as_percent_of_the_mean_size": 20.2, "mean_absolute_difference_in_changes_between_members_as_percent_of_their_mean_size": 27.0}}}]}